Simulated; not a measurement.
{"formula": "Li3FeH7", "space_group": "Cm", "property": "effective masses", "method": {"name": "r²SCAN without spin–orbit coupling or phonons, as the bare bands' conductivity masses, averaged over each edge's carriers at 300 K", "program": "The DFT code and BoltzTraP2 26.3.1"}, "notes": ["A carrier's mass is the harmonic mean over directions.", "The distance to the next band is the least at one k-point, among the states within 0.1 eV of the edge.", "Coordinates of k are in the reciprocal axes of the conventional cell.", "The remaining notes are on the crystal's structure and ground state.", "The gap in r²SCAN is typically 20 to 30% too narrow, by our tests.", "r²SCAN puts the magnetic metals Cr, Fe and Co too low in energy beside many of their compounds, so this crystal's energy above the hull may be too high."], "caution": "Some of these results are doubtful; see the notes after them.", "structure": {"cell": {"a": 6.607, "b": 6.784, "c": 4.647, "beta": 134.02}, "sites": [["Li", "2a", 0, 0, 0], ["Li", "4b", 0.0214, 0.271, 0.5045], ["Fe", "2a", 0.5148, 0, 0.9835], ["H", "2a", 0.2419, 0, 0.8907], ["H", "2a", 0.3301, 0, 0.5233], ["H", "2a", 0.699, 0, 0.4468], ["H", "4b", 0.2293, 0.3769, 0.0419], ["H", "4b", 0.4463, 0.2164, 0.9649]], "relaxed_in": "r²SCAN", "starting_structure": "a calculated one from the Alexandria database"}, "values": {"electron_mass_mₑ": 1.5, "electron_masses_by_direction_mₑ": {"at 10° from the normal to the ab plane": 0.89, "at 10° from a": 1.8, "along b": 3.1}, "electron_density_of_states_mass_mₑ": 2.9, "effective_density_of_conduction_states_at_300_K_per_cm3": 1.3e+20, "conduction_bottom_at": "zone-boundary point k = (1, 0, −0.5)", "distance_to_the_next_conduction_band_eV": 1.81, "hole_mass_mₑ": 13, "hole_masses_by_direction_mₑ": {"at 7° from the normal to the ab plane": 7.2, "at 7° from a": 21, "along b": 23}, "hole_density_of_states_mass_mₑ": 29, "effective_density_of_valence_states_at_300_K_per_cm3": 3.9e+21, "valence_top_at": "near k = (0, 0.34, 0.5)", "distance_to_the_next_valence_band_eV": 0.0}, "ground_state": {"method": "r²SCAN", "program": "dft", "energy_above_hull_meV_per_atom": 44, "magnetic_order": "none"}, "notes_on_the_results": {"notes": ["The gap of these bands, 2.57 eV, is well under HSE06's with spin–orbit coupling, 4.39, but HSE06 can overstate the gaps of such compounds, so either may be the nearer."], "on_the_method": {"known_error": "We have no test on bands as narrow as its holes', whose masses depend strongly on the functional, and whose real carriers often hop as small polarons."}}, "run_times": {"this_property": ["r²SCAN single point with band energies, 2 runs (11 atoms, 5×5×5 k-mesh): 7 s (bands at 1 k-point) and 18 s (bands at 205 k-points) on 4 vCPUs (Intel Xeon).", "r²SCAN single point with band energies, 4 runs (11 atoms, 5×5×5 k-mesh): from 6 s (bands at 320 k-points) to 8 s (bands at 266 k-points) on 16 vCPUs (Intel Xeon), summing to 29 s.", "BoltzTraP2, band interpolation and Boltzmann transport (11 atoms, 3 bands, 725 irreducible k-points): 13 s on 4 vCPUs (AMD EPYC).", "Together these used 10 vCPU-minutes."]}}